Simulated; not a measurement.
{"formula": "Ni2IrPt", "space_group": "P4/mmm", "property": "magnetic moments under pressure", "method": {"name": "r²SCAN, from cells of slightly less and more volume with the shape and atoms relaxed, at 0 K", "program": "dft", "known_error": "In our tests of r²SCAN on three strongly magnetic metals, the net moment's fall with pressure was within 12% of the measured one in two of them, but three times too small in YFe₂, and in 29 crystals whose d ln m/d ln V was 1 or more, another meta-GGA found no magnetic order in half, and typically differed by a factor of two in the rest."}, "notes": ["The values leave out spin–orbit coupling.", "The remaining notes are on the crystal's structure and ground state.", "r²SCAN can give a metal moments that are too large, or that the real one lacks, and can choose the wrong order."], "structure": {"cell": {"a": 2.681, "c": 7.116}, "sites": [["Ni", "2g", 0, 0, 0.2437], ["Ir", "1c", 0.5, 0.5, 0], ["Pt", "1d", 0.5, 0.5, 0.5]], "relaxed_in": "r²SCAN", "starting_structure": "a calculated one from the Alexandria database"}, "values": {"log_moment_slope_with_log_volume": 2.78, "hydrostatic_bulk_modulus_GPa": 251}, "ground_state": {"method": "r²SCAN", "program": "dft", "energy_above_hull_meV_per_atom": 36, "magnetic_order": "antiferromagnetic"}, "notes_on_the_results": {"notes": ["With 2% less and more volume (steps of 0.02 in ln V), and the shape and atoms relaxed, in the same magnetic order, the pressure changes by +5.27 and −4.77 GPa, which is a bulk modulus of 251 GPa. Each 1% of volume changes a by 0.29% and c by 0.43%.", "The integral of the spin density's size, which is 0.46 μB per atom, changes by −5.87% when squeezed and by +5.24% when stretched, so d ln m/d ln V is 2.78."]}, "run_times": {"this_property": ["r²SCAN relaxation in a fixed cell, 7 runs (8 atoms, 810 k-points, spin-polarised): from 8 s (2 steps) to 26 s (3 steps) on 16 vCPUs, summing to 2.0 min."]}}